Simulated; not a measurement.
{"formula": "SrAgScSe3", "space_group": "C2/m", "property": "electric field gradients and quadrupole couplings", "method": {"name": "r²SCAN", "program": "dft", "known_error": "In our tests on 74 crystals, 83 quadrupole couplings of various elements lay typically 10% from the measured ones, and within 25% four times in five, though small ones can be far off."}, "notes": ["The gradients are for atoms at rest. Vzz is the tensor's principal value of largest size. A coupling is the size of eQVzz/h, for the isotope's tabulated quadrupole moment Q (Stone, IAEA, INDC(NDS)-0833, 2021). A site's number counts its element's sites in the structure's order.", "The remaining notes are on the crystal's structure and ground state.", "r²SCAN puts Cu's and Ag's filled d levels too high, so such a compound's gap is typically 0.6 to 1.1 eV too narrow, and can close."], "caution": "Some of these results are doubtful; see the notes after them.", "values": {"sites": {"Ag": {"Vzz_1e21_V_per_m2": -5.12, "asymmetry": 0.06}, "Sr": {"Vzz_1e21_V_per_m2": 3.22, "asymmetry": 0.74, "isotope": "87Sr", "quadrupole_coupling_size_MHz": 23.7, "highest_NQR_line_MHz": 3.77}, "Sc": {"Vzz_1e21_V_per_m2": 0.9, "asymmetry": 0.41, "Vzz_axis": "at 75° to its shortest bond (to Se)", "isotope": "45Sc", "quadrupole_coupling_size_MHz": 4.79, "highest_NQR_line_MHz": 1.01}, "Se1": {"Vzz_1e21_V_per_m2": 18.7, "asymmetry": 0.12}, "Se2": {"Vzz_1e21_V_per_m2": -7.18, "asymmetry": 0.75}, "Se3": {"Vzz_1e21_V_per_m2": -2.01, "asymmetry": 0.09}, "Se4": {"Vzz_1e21_V_per_m2": 3.9, "asymmetry": 0.92}}}, "structure": {"cell": {"a": 17.637, "b": 4.015, "c": 8.555, "beta": 102.65}, "sites": [["Ag", "4i", 0.0267, 0, 0.712], ["Sr", "4i", 0.3663, 0, 0.9274], ["Sc", "4i", 0.3335, 0, 0.415], ["Se", "2a", 0, 0, 0], ["Se", "2d", 0, 0.5, 0.5], ["Se", "4i", 0.1745, 0, 0.3711], ["Se", "4i", 0.1831, 0, 0.8108]], "relaxed_in": "r²SCAN", "starting_structure": "a calculated one from the Open Quantum Materials Database"}, "ground_state": {"method": "r²SCAN", "program": "dft", "energy_above_hull_meV_per_atom": 37, "magnetic_order": "none"}, "notes_on_the_results": {"notes": ["Where the asymmetry is near 1, Vzz's sign and axis say little."]}, "run_times": {"this_property": ["r²SCAN single point with electric field gradients (12 atoms, 162 k-points): 28 s on 4 vCPUs (AMD EPYC)."]}}